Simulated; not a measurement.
{"formula": "Zn2VN3", "space_group": "Cmc2_1", "property": "effective masses", "method": {"name": "r²SCAN without spin–orbit coupling or phonons, as the bare bands' conductivity masses, averaged over each edge's carriers at 300 K", "program": "The DFT code and BoltzTraP2 26.3.1", "known_error": "In our tests against HSE06 with spin–orbit coupling, r²SCAN's mean masses were 8% off for the electrons of 12 semiconductors and 13% off for the holes of nine, which were mostly too light."}, "notes": ["A carrier's mass is the harmonic mean over directions.", "The distance to the next band is the least at one k-point, among the states within 0.1 eV of the edge.", "Coordinates of k are in the reciprocal axes of the conventional cell.", "The remaining notes are on the crystal's structure and ground state.", "The gap in r²SCAN is typically 20 to 30% too narrow, by our tests."], "values": {"electron_mass_mₑ": 0.87, "electron_masses_by_direction_mₑ": {"along c": 0.69, "along a": 0.91, "along b": 1.1}, "electron_density_of_states_mass_mₑ": 0.85, "effective_density_of_conduction_states_at_300_K_per_cm3": 2e+19, "conduction_bottom_at": "zone-boundary point k = (1, 0, 0)", "distance_to_the_next_conduction_band_eV": 0.5, "hole_mass_mₑ": 1.2, "hole_masses_by_direction_mₑ": {"along a": 0.69, "along b": 1.7, "along c": 2.4}, "hole_density_of_states_mass_mₑ": 2.1, "effective_density_of_valence_states_at_300_K_per_cm3": 7.8e+19, "valence_top_at": "near k = (0, 0.62, 0)", "distance_to_the_next_valence_band_eV": 0.58}, "structure": {"cell": {"a": 9.475, "b": 5.555, "c": 5.225}, "sites": [["Zn", "8b", 0.1665, 0.1642, 0], ["V", "4a", 0, 0.337, 0.4885], ["N", "4a", 0, 0.3548, 0.8453], ["N", "8b", 0.1524, 0.1803, 0.3869]], "relaxed_in": "r²SCAN", "starting_structure": "a calculated one from the Materials Project"}, "ground_state": {"method": "r²SCAN", "program": "dft", "energy_above_hull_meV_per_atom": 0, "magnetic_order": "none"}, "run_times": {"this_property": ["r²SCAN single point with band energies, 2 runs (12 atoms, 72 k-points): 11 s (bands at 1 k-point) and 17 s (bands at 80 k-points) on 4 vCPUs (AMD EPYC).", "r²SCAN single point with band energies, 4 runs (12 atoms, 72 k-points): from 13 s (bands at 287 k-points) to 18 s (bands at 320 k-points) on 16 vCPUs (AMD EPYC), summing to 62 s.", "BoltzTraP2, band interpolation and Boltzmann transport (12 atoms, 3 bands, 584 irreducible k-points): 7 s on 4 vCPUs (AMD EPYC).", "Together these used 19 vCPU-minutes."]}}